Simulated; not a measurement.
{"material": "amorphous SiO₂/largely crystalline HfO₂ with an oxide layer of 75% Dy and 25% Ti", "family": "dipole layers between amorphous silica and largely crystalline hafnia", "design": {"dopant": "Dy", "codopant": "Ti", "share": 25}, "added_cations_1e14_per_cm2": {"Dy": 5.44, "Ti": 1.81}, "method": "Learned potentials made this structure. NEP89 quenched the two films, and PET-MAD relaxed them, and then, with every mass set to 25 u, melted the middle of the stack at 5000 K, held it at 3200 K for 4.5 ps, cooled it to 1400 K in 9 ps and then to 100 K, and relaxed it. r²SCAN in our DFT code at 500 eV (PAW, Γ point, dipole correction) then relaxed it for up to 12 steps, towards 0.12 eV/Å. Atoms tagged 0 stayed where the potentials put them, and those tagged 2 moved as one body. The undoped stacks' and crystalline oxides' values were calculated beforehand in our DFT code, with the same PAW files. A threshold shift is the vacuum step of a blank, which is the same stack with a layer of HfO₂, less this stack's. The learned potential is poor for open 4f shells, so it melted Y in place of Dy, and only the DFT relaxation tells the two apart. There Dy is trivalent, with its 4f electrons held in the core, so their levels are left out of the gap.", "check_against_measurements": "This method missed its check: for six elements, differences between mean shifts were 0.32 V off, where 0.25 was allowed and predicting no change gives 0.44. That supports a large change's direction, and not its size. The other quantities are unchecked. Measured with Dy alone, in other stacks: about −0.25 V from a 1 nm cap, of which an unknown share reached the interface (Van Elshocht et al., Journal of Vacuum Science and Technology B 27, 209, 2009). Measured with Ti alone, in other stacks: about +0.25 V for 1 nm of its oxide (Maeng et al., Applied Physics Letters 96, 082905, 2010).", "limits": "There is no silicon channel, gate metal or fixed charge, and the layer was put at the interface by hand. The potentials have no explicit long-range electrostatics. PET-MAD's energies favour large dipoles more than r²SCAN's do, so it probably exaggerates differences between layers. The slab's free faces can set its gap. The melt's height is fixed by an assumed volume for each oxide, which the added thickness mostly repeats.", "note": "This is one small glass. Its step scatters from glass to glass by 0.6 to 1.2 V, depending on the layer, so only the mean of many is a prediction. A state's shares are as our DFT code divides it among the atoms, and another division would give other shares.", "caution": "Some of these results are doubtful; see the notes after them.", "zero_of_the_shifts": "The blank only adds HfO₂ to HfO₂, which should shift nothing, yet its vacuum step lies 0.26 ± 0.05 V from that of the stack with no layer, for an unknown cause. So the zero of these shifts is unsure by about that much, and those from the blank were mostly more negative than the measured ones. This layer's mean shift is negative from the blank and positive from the stack with no layer, so the calculation doesn't show which way it moves a threshold.", "threshold_shift_of_all_cells_V": {"mean": -0.188, "standard_error": 0.069, "cells": 127, "mean_from_the_stack_with_no_layer": 0.077}, "r2SCAN": {"vacuum_step_hafnia_less_silica_eV": -0.667, "slab_gap_eV": 3.338, "highest_filled_state_shares": {"O": 0.93, "Si": 0.0, "Hf": 0.05, "Dy": 0.01, "Ti": 0.01}, "lowest_empty_state_shares": {"O": 0.25, "Si": 0.0, "Hf": 0.03, "Dy": 0.06, "Ti": 0.66}, "threshold_shift_V": -1.256, "largest_force_left_eV_per_angstrom": 0.062, "dopants": {"Dy": {"effective_coordination_number": 4.97, "oxygen_bond_angstrom": 2.245, "share_of_its_oxygens_on_Si": 0.48, "share_of_its_oxygens_on_Hf": 0.43}, "Ti": {"effective_coordination_number": 4.71, "oxygen_bond_angstrom": 1.875, "share_of_its_oxygens_on_Si": 0.2, "share_of_its_oxygens_on_Hf": 0.7}}, "Si_O_Si_bridges": 42, "oxygens_on_one_Si": 12, "O_O_bonds": 0}, "structure_from_the_learned_potentials": {"cell_angstrom": [10.5, 10.5, 29.0], "elements": "O O O O O Si O Si O O O O Si O Si O Si O Si O O O O Si O Si Si Si O Si O O O Si O Si Si O Si Si O O Si O O Si O Si O O O O O O O Si Si O O O O Si O O O O O O Si O O Si O O O O Hf O Hf Hf Hf Hf O O O O O O O Hf O O O O O O Hf O Hf Hf O O O O O O Hf O O O O Hf O Hf O O O Hf O Hf O O O O Hf O O O O O Hf Hf Hf O O Hf Hf O O Hf O Hf Hf Hf O O O Dy Dy Dy O O O Dy O Dy O O O Ti O O Dy O Ti", "tags": "111010001010100110011111111010010001111111010010001100111010000001000010112111222221212221211121221211112122112121212222221122122212111112112112111111111111111111111", "positions_angstrom": [[4.31, 1.808, 13.379], [2.309, 7.729, 9.802], [5.704, 6.037, 11.285], [7.817, 4.798, 7.938], [10.104, 6.535, 13.972], [1.522, 1.25, 6.187], [5.402, 3.393, 7.681], [4.64, 0.647, 6.318], [6.556, 8.206, 11.859], [2.52, 8.545, 5.367], [4.236, 4.49, 9.763], [1.077, 5.396, 6.668], [4.549, 0.288, 9.386], [9.558, 6.74, 7.899], [8.636, 4.002, 6.782], [9.549, 1.038, 9.378], [1.651, 6.843, 10.964], [3.071, 0.876, 6.073], [10.462, 2.067, 8.54], [6.06, 0.277, 12.235], [0.098, 7.146, 11.472], [7.659, 6.83, 9.711], [8.213, 9.912, 10.838], [0.331, 4.343, 10.549], [9.538, 6.512, 16.588], [0.876, 3.185, 16.172], [6.682, 9.701, 11.156], [1.106, 8.886, 6.084], [9.522, 4.982, 9.86], [4.436, 5.568, 5.686], [0.708, 10.421, 5.624], [0.638, 2.97, 9.787], [4.964, 9.688, 5.685], [10.241, 6.297, 6.48], [1.336, 2.779, 5.582], [9.824, 6.063, 12.469], [4.959, 4.521, 11.23], [8.786, 1.733, 11.909], [4.429, 0.781, 12.143], [9.4, 0.58, 10.977], [3.956, 4.866, 12.473], [1.634, 5.319, 10.423], [2.011, 4.146, 6.214], [0.213, 10.384, 11.596], [1.316, 8.785, 7.711], [4.153, 4.334, 8.166], [3.728, 8.589, 14.68], [5.995, 3.208, 6.157], [0.04, 7.7, 5.702], [4.352, 5.691, 7.307], [1.531, 10.302, 14.87], [1.548, 6.756, 15.668], [7.597, 3.036, 6.051], [9.241, 5.176, 5.812], [3.065, 10.157, 9.298], [0.085, 6.073, 15.472], [7.131, 6.789, 11.221], [9.753, 3.099, 7.523], [5.67, 9.707, 9.898], [5.626, 4.54, 5.292], [3.855, 8.33, 7.606], [4.02, 8.399, 5.976], [4.667, 7.1, 5.24], [5.421, 1.825, 5.553], [1.115, 1.322, 7.732], [4.379, 1.366, 10.599], [2.792, 3.655, 7.567], [5.012, 0.698, 7.902], [2.661, 8.774, 8.628], [3.067, 4.83, 5.172], [6.041, 3.416, 11.52], [8.626, 5.834, 8.868], [2.039, 5.825, 20.14], [5.941, 0.335, 20.148], [2.224, 2.012, 23.827], [7.438, 1.503, 17.551], [7.526, 4.842, 19.533], [6.248, 3.132, 19.774], [7.474, 8.41, 23.4], [2.222, 5.824, 22.304], [0.473, 8.411, 23.402], [0.474, 3.16, 23.402], [7.474, 6.937, 22.012], [9.393, 8.364, 19.646], [0.473, 9.662, 21.818], [5.61, 5.676, 20.243], [0.474, 1.688, 22.012], [5.724, 7.265, 23.826], [0.474, 4.412, 21.819], [6.971, 10.188, 16.487], [9.221, 9.704, 23.773], [4.107, 7.38, 17.443], [8.96, 3.261, 19.472], [1.052, 3.459, 17.826], [9.222, 2.012, 23.826], [4.384, 6.073, 15.034], [3.974, 8.41, 23.403], [7.472, 1.687, 22.012], [0.394, 0.106, 16.505], [5.723, 5.824, 22.304], [2.079, 3.142, 20.092], [2.613, 8.567, 19.399], [7.578, 9.634, 18.376], [7.062, 8.152, 16.215], [2.223, 7.263, 23.828], [9.362, 5.612, 20.184], [5.722, 0.574, 22.301], [9.223, 7.263, 23.827], [5.001, 10.215, 17.233], [3.989, 4.998, 18.454], [3.971, 4.41, 21.821], [0.477, 4.39, 19.708], [7.473, 9.661, 21.816], [6.615, 2.888, 16.286], [3.971, 9.66, 21.819], [6.796, 1.106, 15.047], [2.221, 9.705, 23.776], [2.222, 0.575, 22.302], [0.474, 6.938, 22.013], [9.223, 0.575, 22.301], [5.723, 2.014, 23.827], [5.722, 4.456, 23.778], [7.036, 4.502, 17.511], [9.063, 0.452, 20.309], [7.473, 3.159, 23.402], [3.973, 1.688, 22.013], [0.201, 4.482, 15.474], [3.973, 6.936, 22.016], [7.471, 4.411, 21.819], [2.22, 4.454, 23.779], [7.689, 1.614, 19.516], [9.224, 5.824, 22.303], [3.771, 6.838, 19.441], [5.252, 8.348, 19.676], [3.918, 1.803, 18.95], [0.643, 9.475, 19.599], [4.262, 3.627, 19.8], [9.223, 4.453, 23.775], [2.245, 0.387, 20.165], [4.198, 10.154, 19.174], [5.724, 9.705, 23.775], [7.25, 8.65, 19.983], [9.0, 8.154, 17.568], [3.973, 3.159, 23.403], [10.393, 4.56, 12.138], [2.445, 7.295, 12.31], [7.453, 6.905, 18.698], [4.445, 7.151, 13.003], [7.063, 2.264, 13.027], [4.077, 3.822, 14.469], [0.45, 8.805, 17.652], [8.221, 6.171, 12.224], [9.052, 9.795, 16.23], [6.104, 6.424, 16.942], [2.281, 2.899, 15.404], [3.64, 0.711, 15.618], [6.461, 3.83, 14.531], [2.397, 0.597, 17.307], [4.727, 2.623, 16.255], [1.957, 1.732, 18.824], [3.517, 9.983, 12.31], [0.339, 0.741, 18.575], [1.532, 9.414, 12.921], [10.344, 1.962, 16.031], [3.255, 7.327, 15.846]]}, "structure_after_r2SCAN": {"cell_angstrom": [10.5, 10.5, 29.0], "elements": "O O O O O Si O Si O O O O Si O Si O Si O Si O O O O Si O Si Si Si O Si O O O Si O Si Si O Si Si O O Si O O Si O Si O O O O O O O Si Si O O O O Si O O O O O O Si O O Si O O O O Hf O Hf Hf Hf Hf O O O O O O O Hf O O O O O O Hf O Hf Hf O O O O O O Hf O O O O Hf O Hf O O O Hf O Hf O O O O Hf O O O O O Hf Hf Hf O O Hf Hf O O Hf O Hf Hf Hf O O O Dy Dy Dy O O O Dy O Dy O O O Ti O O Dy O Ti", "tags": "111010001010100110011111111010010001111111010010001100111010000001000010112111222221212221211121221211112122112121212222221122122212111112112112111111111111111111111", "positions_angstrom": [[4.444, 1.79, 13.312], [2.339, 7.694, 9.768], [5.815, 5.961, 11.286], [7.817, 4.798, 7.938], [10.258, 6.501, 13.961], [1.522, 1.25, 6.187], [5.402, 3.393, 7.681], [4.64, 0.647, 6.318], [6.572, 8.182, 11.827], [2.52, 8.545, 5.367], [4.266, 4.497, 9.755], [1.077, 5.396, 6.668], [4.569, 0.262, 9.375], [9.558, 6.74, 7.899], [8.636, 4.002, 6.782], [9.531, 1.0, 9.296], [1.721, 6.781, 10.926], [3.071, 0.876, 6.073], [10.462, 2.067, 8.54], [6.139, 0.261, 12.149], [0.188, 7.13, 11.458], [7.691, 6.847, 9.71], [8.261, 9.831, 10.764], [0.336, 4.321, 10.532], [9.714, 6.238, 16.54], [0.98, 2.993, 15.982], [6.728, 9.66, 11.096], [1.106, 8.886, 6.084], [9.533, 4.974, 9.844], [4.436, 5.568, 5.686], [0.708, 10.421, 5.624], [0.628, 2.934, 9.796], [4.964, 9.688, 5.685], [10.241, 6.297, 6.48], [1.336, 2.779, 5.582], [9.912, 6.063, 12.465], [5.036, 4.466, 11.201], [8.872, 1.666, 11.822], [4.518, 0.765, 12.089], [9.446, 0.508, 10.884], [4.04, 4.797, 12.443], [1.654, 5.271, 10.362], [2.011, 4.146, 6.214], [0.282, 10.31, 11.432], [1.316, 8.785, 7.711], [4.153, 4.334, 8.166], [3.842, 8.462, 14.612], [5.995, 3.208, 6.157], [0.04, 7.7, 5.702], [4.352, 5.691, 7.307], [1.65, 10.161, 14.691], [1.743, 6.467, 15.648], [7.597, 3.036, 6.051], [9.241, 5.176, 5.812], [3.077, 10.145, 9.306], [0.256, 5.868, 15.395], [7.197, 6.776, 11.228], [9.753, 3.099, 7.523], [5.697, 9.674, 9.851], [5.626, 4.54, 5.292], [3.855, 8.33, 7.606], [4.02, 8.399, 5.976], [4.667, 7.1, 5.24], [5.421, 1.825, 5.553], [1.115, 1.322, 7.732], [4.421, 1.361, 10.559], [2.792, 3.655, 7.567], [5.012, 0.698, 7.902], [2.661, 8.774, 8.628], [3.067, 4.83, 5.172], [6.12, 3.354, 11.435], [8.626, 5.834, 8.868], [2.201, 5.618, 19.931], [6.098, 0.133, 19.926], [2.377, 1.799, 23.608], [7.593, 1.282, 17.36], [7.674, 4.661, 19.33], [6.38, 2.938, 19.555], [7.626, 8.197, 23.181], [2.375, 5.61, 22.086], [0.626, 8.198, 23.184], [0.626, 2.946, 23.184], [7.627, 6.724, 21.793], [9.548, 8.178, 19.425], [0.626, 9.448, 21.599], [5.762, 5.479, 20.026], [0.627, 1.475, 21.794], [5.877, 7.052, 23.608], [0.627, 4.198, 21.601], [7.119, 9.99, 16.271], [9.374, 9.491, 23.555], [4.359, 7.204, 17.304], [9.099, 3.068, 19.268], [1.17, 3.286, 17.618], [9.375, 1.799, 23.607], [4.538, 5.963, 14.935], [4.127, 8.196, 23.185], [7.625, 1.474, 21.793], [0.524, -0.074, 16.331], [5.875, 5.61, 22.086], [2.224, 2.938, 19.877], [2.777, 8.357, 19.169], [7.701, 9.39, 18.135], [7.233, 7.95, 15.962], [2.376, 7.05, 23.61], [9.522, 5.424, 19.965], [5.875, 0.361, 22.083], [9.376, 7.05, 23.609], [5.157, 10.025, 17.026], [4.138, 4.794, 18.24], [4.124, 4.196, 21.602], [0.617, 4.204, 19.497], [7.626, 9.447, 21.598], [6.731, 2.692, 16.169], [4.124, 9.446, 21.6], [6.908, 0.966, 14.87], [2.374, 9.492, 23.558], [2.375, 0.361, 22.084], [0.626, 6.725, 21.794], [9.376, 0.362, 22.082], [5.876, 1.801, 23.608], [5.875, 4.242, 23.56], [7.2, 4.308, 17.341], [9.195, 0.24, 20.087], [7.626, 2.946, 23.184], [4.126, 1.474, 21.795], [0.33, 4.28, 15.227], [4.126, 6.723, 21.797], [7.624, 4.197, 21.6], [2.373, 4.241, 23.561], [7.837, 1.429, 19.328], [9.376, 5.611, 22.085], [3.955, 6.626, 19.27], [5.399, 8.161, 19.511], [4.055, 1.6, 18.744], [0.817, 9.256, 19.388], [4.4, 3.42, 19.59], [9.375, 4.24, 23.557], [2.403, 0.172, 19.956], [4.344, 9.949, 18.966], [5.876, 9.492, 23.557], [7.393, 8.457, 19.773], [9.153, 7.961, 17.378], [4.126, 2.946, 23.185], [10.432, 4.548, 12.116], [2.556, 7.216, 12.242], [7.585, 6.715, 18.488], [4.546, 7.053, 12.969], [7.16, 2.216, 12.95], [4.158, 3.723, 14.444], [0.612, 8.611, 17.436], [8.312, 6.223, 12.235], [9.203, 9.599, 16.026], [6.296, 6.206, 16.688], [2.397, 2.681, 15.256], [3.777, 0.532, 15.444], [6.565, 3.755, 14.474], [2.541, 0.356, 17.13], [4.847, 2.444, 16.136], [2.104, 1.533, 18.632], [3.599, 9.979, 12.278], [0.489, 0.548, 18.388], [1.606, 9.34, 12.757], [10.45, 1.773, 15.851], [3.408, 7.188, 15.787]]}, "notes_on_the_results": {"known_limit": "Where our DFT code holds a lanthanide's 4f shell in the core, it uses pslibrary's PAW files with an added f projector. That projector was set by agreement with VASP, so a repeat in VASP isn't wholly independent. "}, "run_times": ["melt and quench of 2 cells with the learned potential PET-MAD, 64 runs (165 atoms): 1,990 to 5,839 s each on 4 vCPUs (AMD EPYC, Intel Xeon).", "r²SCAN relaxation in our DFT code, 128 runs (165 atoms): 114 to 1,464 s each on 16 vCPUs (AMD EPYC, Intel Xeon).", "HSE06 single point in our DFT code, 4 runs (165 atoms): 517 to 882 s each on 16 vCPUs (AMD EPYC)."]}